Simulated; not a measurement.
{"formula": "LaAcNb2O8", "space_group": "I-4", "property": "Bader charges", "method": {"name": "r²SCAN, with Bader's analysis of the density", "program": "our DFT code", "known_error": "In our tests on over 100 crystals, our DFT code's and VASP's mean charges of an element differed by 0.01 e in the median, and by about 0.3 e at most, in perchlorates, where our DFT code's match a calculation with all the electrons."}, "notes": ["A Bader charge is not an oxidation state: in a salt it's usually smaller, and in an alloy it also counts how the atoms share the space.", "Our own script averages the atoms' charges, and gives any maximum of the density on a bond between two like atoms of a non-metal or metalloid to those atoms.", "The values leave out spin–orbit coupling.", "The remaining notes are on the crystal's structure and ground state.", "In a wide-gap oxide of Ti, V, Nb, Ta, Mo or W, the gap in r²SCAN is typically 0 to 15% below the measured edge of absorption, by our tests."], "values": {"mean_charges_e": {"La": 2.26, "Ac": 2.37, "Nb": 2.74, "O": -1.27}, "mean_basin_volumes_Å3": {"La": 17.9, "Ac": 20.3, "Nb": 10.4, "O": 14.7}}, "structure": {"cell": {"a": 5.464, "c": 11.836}, "sites": [["La", "2a", 0, 0, 0], ["Ac", "2c", 0, 0.5, 0.25], ["Nb", "2b", 0, 0, 0.5], ["Nb", "2d", 0, 0.5, 0.75], ["O", "8g", 0.1502, 0.2563, 0.836], ["O", "8g", 0.1605, 0.7587, 0.4168]], "relaxed_in": "r²SCAN", "starting_structure": "a calculated one from the Alexandria database"}, "ground_state": {"method": "r²SCAN", "program": "our DFT code", "energy_above_hull_meV_per_atom": 5, "magnetic_order": "none"}, "run_times": {"this_property": ["Our DFT code, r²SCAN single point with Bader charges (12 atoms, 200 k-points): 26 s on 4 vCPUs (Intel Xeon)."]}}